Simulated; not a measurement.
{"material": "amorphous Ta₂O₅ on Ga₂AsSb", "family": "amorphous insulators on silicon, germanium and other cubic channels", "design": {"channel": "Ga2AsSb", "host": "Ta", "guest": null, "share": 0.2, "nitrogen": 0}, "what": "one periodic stack of amorphous Ta₂O₅ and Ga₂AsSb(001), with two interfaces", "formula": "Ga48Ta38As20O107Sb20", "method": "A stack is periodic, with two abrupt interfaces on Ga₂AsSb(001), and has no native oxide, interlayer, hydrogen or fixed charge. Both of the channel's faces end in Ga. The insulator has just enough extra anions to take the electrons of the faces' cut bonds. The channel is an unstrained, ordered cell of eight atoms, and not a random alloy. The insulator was melted and quenched between the faces by the learned potential PET-MAD, with every mass set to 25 u, under restraints that keep the channel whole, its back bonds free of anions, the anions apart and the film unpolarised. Then r²SCAN relaxed it for up to about eight steps at one k-point, with the channel's inner planes held, and lined up the two sides by the potentials at their atoms. The insulator's edges are medians over 6 cells of the glass alone, which PET-MAD quenched and r²SCAN relaxed. They are from PBE0 with 1/ε∞ of exact exchange, in one snapshot of PET-MAD's zero-point and 300 K vibrations. The channel's edges are HSE06's at r²SCAN's lattice, with the valence edge raised as spin–orbit coupling raises r²SCAN's. The code is our DFT code, but for the channel's lattice and spin–orbit shift and the glass's ε∞, which are VASP's.", "check_against_measurements": {"summary": "This method failed its check, against internal photoemission from one group on 12 channels and photoemission from seven groups on silicon. Between channels, a change in the insulator's conduction edge over the channel's valence edge was 0.68 eV off (root mean square), where 0.5 was allowed and predicting no change gives 0.70. A change of insulator was 0.69 eV off for electrons, against 0.64, and 0.87 for holes, against 0.92. Without silica, both were about twice as far off as predicting no change. Against internal photoemission, the conduction edges of insulators other than silica lay 0.5 eV too low on silicon, on average, and 0.5 eV too high on germanium. Barriers for holes were 0.7 eV too high on average, and Al₂O₃'s and HfO₂'s on silicon 0.9 to 2.3 eV too high. Nine of the alloy channels weren't compared, SiGe among them. The channel's gap, which the barrier for electrons subtracts, is unchecked, as are the density, the permittivity and the bonds.", "properties": {}}, "caveats": ["The potential feels no long-range field, and it sets where the ions near the interface end up, and so the interface's dipole. Melting eight pairs again in r²SCAN moved their mean barriers by up to 0.7 eV, and the standard errors leave that out.", "A stack has a gap if r²SCAN gives it over 0.3 eV at its one k-point. The others are averaged in, and the mean is unsound if they are the majority.", "By our own rule, a cell is partly crystallised if its cations' strongest Bragg peak is over half a perfect crystal's. Glassy ones have 0.15 to 0.4 of it, and some lie between.", "The hybrid's gaps of these glasses can miss those of real films by about 2 eV either way. Silica's is 9.9 eV against a measured 8.9 (Afanas'ev and Stesmans, 2000)."], "this_stack": {"electron_barrier_ev": 1.953, "hole_barrier_ev": 3.321, "r2scan_gap_at_one_k_point_ev": 1.398}, "mean_of_all_stacks": {"electron_barrier_ev": 1.516, "hole_barrier_ev": 3.758, "percent_with_a_gap": 100.0}, "partly_crystallised": false, "strongest_bragg_peak_of_the_cations": 0.261, "mean_atom_of_the_channel_faces": {"bonds_to_insulator_anions": 2.0, "bonds_to_insulator_cations": 0.0, "bonds_along_the_face": 0.0, "share_with_under_four_bonds": 0.0}, "largest_force_left_ev_angstrom": 0.257, "quench_ps": 13.8, "structure_from_learned_potential": {"lattice_angstrom": [[11.814, 0.0, 0.0], [0.0, 11.814, 0.0], [0.0, 0.0, 32.167]], "sites_fractional": [["Ga", 0.0382, 0.0138, 0.4652], ["Ga", 0.2275, 0.228, 0.4669], ["Ga", 0.9838, 0.4899, 0.4535], ["Ga", 0.2709, 0.7693, 0.4574], ["Ga", 0.4913, 0.958, 0.4558], ["Ga", 0.7755, 0.2969, 0.4583], ["Ga", 0.5352, 0.5101, 0.4585], ["Ga", 0.7028, 0.737, 0.4569], ["As", 0.1229, 0.3683, 0.4163], ["Sb", 0.3773, 0.1241, 0.4185], ["As", 0.1325, 0.88, 0.4155], ["Sb", 0.3732, 0.612, 0.4139], ["As", 0.6383, 0.3862, 0.4104], ["Sb", 0.8796, 0.1235, 0.4193], ["As", 0.6185, 0.8672, 0.4069], ["Sb", 0.8641, 0.6346, 0.4126], ["Ga", 0.0063, 0.2456, 0.3692], ["Ga", 0.2459, 0.0052, 0.3684], ["Ga", 0.0124, 0.7528, 0.3691], ["Ga", 0.2338, 0.4955, 0.3684], ["Ga", 0.512, 0.2495, 0.3698], ["Ga", 0.7428, 0.0051, 0.3687], ["Ga", 0.5006, 0.7395, 0.366], ["Ga", 0.7452, 0.5071, 0.3642], ["As", 0.125, 0.125, 0.3213], ["Sb", 0.375, 0.375, 0.3213], ["As", 0.125, 0.625, 0.3213], ["Sb", 0.375, 0.875, 0.3213], ["As", 0.625, 0.125, 0.3213], ["Sb", 0.875, 0.375, 0.3213], ["As", 0.625, 0.625, 0.3213], ["Sb", 0.875, 0.875, 0.3213], ["Ga", 0.0087, 0.0, 0.2754], ["Ga", 0.2413, 0.25, 0.2754], ["Ga", 0.0087, 0.5, 0.2754], ["Ga", 0.2413, 0.75, 0.2754], ["Ga", 0.5087, 0.0, 0.2754], ["Ga", 0.7413, 0.25, 0.2754], ["Ga", 0.5087, 0.5, 0.2754], ["Ga", 0.7413, 0.75, 0.2754], ["As", 0.125, 0.375, 0.2295], ["Sb", 0.375, 0.125, 0.2295], ["As", 0.125, 0.875, 0.2295], ["Sb", 0.375, 0.625, 0.2295], ["As", 0.625, 0.375, 0.2295], ["Sb", 0.875, 0.125, 0.2295], ["As", 0.625, 0.875, 0.2295], ["Sb", 0.875, 0.625, 0.2295], ["Ga", 0.0087, 0.25, 0.1836], ["Ga", 0.2413, 0.0, 0.1836], ["Ga", 0.0087, 0.75, 0.1836], ["Ga", 0.2413, 0.5, 0.1836], ["Ga", 0.5087, 0.25, 0.1836], ["Ga", 0.7413, 0.0, 0.1836], ["Ga", 0.5087, 0.75, 0.1836], ["Ga", 0.7413, 0.5, 0.1836], ["As", 0.125, 0.125, 0.1377], ["Sb", 0.375, 0.375, 0.1377], ["As", 0.125, 0.625, 0.1377], ["Sb", 0.375, 0.875, 0.1377], ["As", 0.625, 0.125, 0.1377], ["Sb", 0.875, 0.375, 0.1377], ["As", 0.625, 0.625, 0.1377], ["Sb", 0.875, 0.875, 0.1377], ["Ga", 0.0024, 0.0043, 0.0899], ["Ga", 0.2353, 0.255, 0.0916], ["Ga", 0.0068, 0.5026, 0.0906], ["Ga", 0.248, 0.7469, 0.0907], ["Ga", 0.5061, 0.0047, 0.0927], ["Ga", 0.7421, 0.2445, 0.0923], ["Ga", 0.506, 0.507, 0.0907], ["Ga", 0.7387, 0.7508, 0.0911], ["As", 0.1211, 0.3789, 0.043], ["Sb", 0.3774, 0.1378, 0.0477], ["As", 0.1327, 0.8803, 0.049], ["Sb", 0.381, 0.6321, 0.0391], ["As", 0.6256, 0.3733, 0.0505], ["Sb", 0.8624, 0.1251, 0.04], ["As", 0.6194, 0.8825, 0.047], ["Sb", 0.8718, 0.6258, 0.0446], ["Ga", 0.0102, 0.245, 0.997], ["Ga", 0.2256, 0.0299, 0.0061], ["Ga", 0.0247, 0.7467, 0.0069], ["Ga", 0.2514, 0.4916, 0.9963], ["Ga", 0.4777, 0.2982, 0.0046], ["Ga", 0.6982, 0.0184, 0.9965], ["Ga", 0.4964, 0.7899, 0.9957], ["Ga", 0.7605, 0.4669, 0.0047], ["O", 0.0048, 0.0599, 0.5955], ["Ta", 0.6783, 0.1113, 0.5258], ["Ta", 0.9495, 0.2509, 0.709], ["O", 0.4354, 0.9937, 0.9024], ["Ta", 0.1324, 0.6048, 0.5366], ["O", 0.0391, 0.4886, 0.7956], ["O", 0.9527, 0.3342, 0.8577], ["O", 0.417, 0.0871, 0.722], ["O", 0.0524, 0.9454, 0.681], ["O", 0.2216, 0.5865, 0.599], ["O", 0.3771, 0.8312, 0.867], ["O", 0.1703, 0.2865, 0.8256], ["O", 0.8354, 0.8762, 0.8874], ["O", 0.252, 0.7298, 0.9116], ["Ta", 0.7956, 0.5966, 0.7069], ["O", 0.7977, 0.0774, 0.835], ["O", 0.1763, 0.7425, 0.6626], ["O", 0.2415, 0.7122, 0.5108], ["Ta", 0.3873, 0.2127, 0.6812], ["O", 0.243, 0.4665, 0.7646], ["O", 0.8589, 0.8451, 0.5763], ["O", 0.3564, 0.6287, 0.8175], ["Ta", 0.6253, 0.0925, 0.6183], ["O", 0.9729, 0.0452, 0.9048], ["O", 0.1563, 0.669, 0.7467], ["O", 0.1617, 0.5043, 0.6816], ["O", 0.5019, 0.4757, 0.9087], ["O", 0.4795, 0.5103, 0.7582], ["Ta", 0.5135, 0.126, 0.9218], ["O", 0.5639, 0.0793, 0.9749], ["Ta", 0.0985, 0.5153, 0.7356], ["O", 0.3038, 0.2789, 0.5128], ["O", 0.9236, 0.2321, 0.7789], ["O", 0.639, 0.1165, 0.8909], ["O", 0.6952, 0.505, 0.7346], ["O", 0.9107, 0.0831, 0.7255], ["O", 0.5912, 0.8039, 0.9501], ["Ta", 0.8948, 0.0691, 0.7898], ["Ta", 0.256, 0.7143, 0.851], ["Ta", 0.1165, 0.0508, 0.6432], ["O", 0.0406, 0.1687, 0.671], ["Ta", 0.3675, 0.4734, 0.7969], ["O", 0.0846, 0.7351, 0.5709], ["O", 0.1627, 0.5903, 0.8614], ["O", 0.3367, 0.412, 0.8568], ["O", 0.7565, 0.9872, 0.9449], ["Ta", 0.7361, 0.7522, 0.5593], ["O", 0.8754, 0.4059, 0.4915], ["O", 0.338, 0.9138, 0.7947], ["O", 0.3533, 0.7824, 0.5825], ["O", 0.4615, 0.3327, 0.706], ["O", 0.6025, 0.6704, 0.8786], ["Ta", 0.8948, 0.9136, 0.7108], ["Ta", 0.8705, 0.4654, 0.5486], ["Ta", 0.4258, 0.9369, 0.7391], ["O", 0.4145, 0.2314, 0.8846], ["O", 0.5007, 0.2767, 0.9476], ["O", 0.542, 0.9211, 0.7827], ["O", 0.6501, 0.5289, 0.9709], ["O", 0.9812, 0.7798, 0.7149], ["O", 0.2258, 0.4854, 0.5185], ["Ta", 0.5442, 0.4971, 0.7016], ["Ta", 0.3763, 0.3791, 0.9156], ["O", 0.741, 0.0324, 0.5779], ["O", 0.7861, 0.5996, 0.5524], ["O", 0.772, 0.7611, 0.7096], ["O", 0.4958, 0.1699, 0.6438], ["Ta", 0.8049, 0.0662, 0.8962], ["O", 0.2104, 0.072, 0.8677], ["O", 0.86, 0.3785, 0.9745], ["O", 0.1069, 0.1158, 0.9841], ["O", 0.5966, 0.0159, 0.4927], ["Ta", 0.2834, 0.4756, 0.6402], ["O", 0.3638, 0.4089, 0.5909], ["O", 0.2569, 0.1038, 0.6596], ["O", 0.0021, 0.9397, 0.5143], ["O", 0.564, 0.1433, 0.5671], ["O", 0.8509, 0.9233, 0.768], ["O", 0.9478, 0.8481, 0.9718], ["O", 0.5949, 0.642, 0.4784], ["Ta", 0.146, 0.1307, 0.9216], ["Ta", 0.1162, 0.5969, 0.9199], ["O", 0.2814, 0.3225, 0.658], ["O", 0.1136, 0.6431, 0.9779], ["O", 0.1824, 0.9248, 0.6098], ["Ta", 0.4292, 0.7383, 0.5338], ["O", 0.9426, 0.5574, 0.726], ["O", 0.6028, 0.6455, 0.685], ["O", 0.8076, 0.3741, 0.5879], ["O", 0.7705, 0.6668, 0.9226], ["O", 0.5905, 0.9471, 0.6368], ["O", 0.5743, 0.78, 0.5506], ["O", 0.613, 0.8944, 0.8628], ["O", 0.7614, 0.4366, 0.8964], ["O", 0.3677, 0.3921, 0.9815], ["Ta", 0.6517, 0.8146, 0.6694], ["O", 0.7784, 0.9341, 0.6724], ["O", 0.2325, 0.2578, 0.92], ["O", 0.0591, 0.3448, 0.7379], ["O", 0.1617, 0.8352, 0.8368], ["O", 0.0133, 0.4964, 0.5659], ["Ta", 0.6834, 0.7935, 0.9036], ["O", 0.939, 0.349, 0.6611], ["Ta", 0.3266, 0.2182, 0.8308], ["O", 0.1404, 0.92, 0.9233], ["O", 0.8211, 0.2132, 0.9127], ["O", 0.8074, 0.5291, 0.6563], ["Ta", 0.1439, 0.8042, 0.717], ["O", 0.6274, 0.4094, 0.6625], ["O", 0.4046, 0.8419, 0.4841], ["O", 0.5262, 0.8574, 0.7045], ["Ta", 0.477, 0.9414, 0.8357], ["O", 0.0218, 0.7261, 0.9031], ["Ta", 0.3058, 0.8957, 0.9212], ["O", 0.0007, 0.4908, 0.9185], ["O", 0.6897, 0.7482, 0.6184], ["Ta", 0.91, 0.9899, 0.5566], ["O", 0.4201, 0.5867, 0.5368], ["O", 0.1214, 0.1305, 0.4829], ["Ta", 0.3645, 0.4142, 0.5328], ["Ta", 0.657, 0.5447, 0.9137], ["O", 0.2533, 0.1176, 0.7895], ["O", 0.0295, 0.5956, 0.4933], ["Ta", 0.0312, 0.3378, 0.8077], ["O", 0.3664, 0.8533, 0.9712], ["Ta", 0.1836, 0.9845, 0.8082], ["O", 0.4026, 0.3073, 0.7935], ["O", 0.2802, 0.0497, 0.95], ["O", 0.405, 0.5352, 0.6684], ["O", 0.8405, 0.089, 0.5163], ["O", 0.2976, 0.8661, 0.7156], ["O", 0.0219, 0.2564, 0.9382], ["Ta", 0.9811, 0.8723, 0.9174], ["O", 0.2447, 0.4946, 0.9352], ["O", 0.7924, 0.2892, 0.7079], ["Ta", 0.9011, 0.3587, 0.9161], ["O", 0.1217, 0.9219, 0.7597], ["O", 0.7321, 0.1998, 0.6364], ["O", 0.4431, 0.0933, 0.829], ["O", 0.7593, 0.8021, 0.5045], ["O", 0.0273, 0.0447, 0.8168], ["Ta", 0.2042, 0.77, 0.6065], ["O", 0.4942, 0.4106, 0.4993], ["O", 0.6883, 0.2542, 0.5026], ["Ta", 0.7779, 0.3531, 0.6516]]}, "structure_after_r2scan": {"lattice_angstrom": [[11.814, 0.0, 0.0], [0.0, 11.814, 0.0], [0.0, 0.0, 32.167]], "sites_fractional": [["Ga", 0.0404, 0.0124, 0.4652], ["Ga", 0.2305, 0.2256, 0.4675], ["Ga", 0.9825, 0.4821, 0.4495], ["Ga", 0.2754, 0.7725, 0.4557], ["Ga", 0.4946, 0.9551, 0.4539], ["Ga", 0.7758, 0.2923, 0.4573], ["Ga", 0.5384, 0.5071, 0.4586], ["Ga", 0.7091, 0.7344, 0.456], ["As", 0.1259, 0.363, 0.4158], ["Sb", 0.3797, 0.1227, 0.419], ["As", 0.135, 0.8808, 0.4148], ["Sb", 0.375, 0.6099, 0.4147], ["As", 0.6386, 0.3824, 0.41], ["Sb", 0.8806, 0.1202, 0.4198], ["As", 0.621, 0.8629, 0.4059], ["Sb", 0.8658, 0.6323, 0.4112], ["Ga", 0.0058, 0.2431, 0.3688], ["Ga", 0.2475, 0.0069, 0.368], ["Ga", 0.0138, 0.7529, 0.3686], ["Ga", 0.2346, 0.4954, 0.3683], ["Ga", 0.5113, 0.2481, 0.3694], ["Ga", 0.7429, 0.0041, 0.3686], ["Ga", 0.4997, 0.7372, 0.3655], ["Ga", 0.7441, 0.5061, 0.3638], ["As", 0.125, 0.125, 0.3213], ["Sb", 0.375, 0.375, 0.3213], ["As", 0.125, 0.625, 0.3213], ["Sb", 0.375, 0.875, 0.3213], ["As", 0.625, 0.125, 0.3213], ["Sb", 0.875, 0.375, 0.3213], ["As", 0.625, 0.625, 0.3213], ["Sb", 0.875, 0.875, 0.3213], ["Ga", 0.0087, 0.0, 0.2754], ["Ga", 0.2413, 0.25, 0.2754], ["Ga", 0.0087, 0.5, 0.2754], ["Ga", 0.2413, 0.75, 0.2754], ["Ga", 0.5087, 0.0, 0.2754], ["Ga", 0.7413, 0.25, 0.2754], ["Ga", 0.5087, 0.5, 0.2754], ["Ga", 0.7413, 0.75, 0.2754], ["As", 0.125, 0.375, 0.2295], ["Sb", 0.375, 0.125, 0.2295], ["As", 0.125, 0.875, 0.2295], ["Sb", 0.375, 0.625, 0.2295], ["As", 0.625, 0.375, 0.2295], ["Sb", 0.875, 0.125, 0.2295], ["As", 0.625, 0.875, 0.2295], ["Sb", 0.875, 0.625, 0.2295], ["Ga", 0.0087, 0.25, 0.1836], ["Ga", 0.2413, 0.0, 0.1836], ["Ga", 0.0087, 0.75, 0.1836], ["Ga", 0.2413, 0.5, 0.1836], ["Ga", 0.5087, 0.25, 0.1836], ["Ga", 0.7413, 0.0, 0.1836], ["Ga", 0.5087, 0.75, 0.1836], ["Ga", 0.7413, 0.5, 0.1836], ["As", 0.125, 0.125, 0.1377], ["Sb", 0.375, 0.375, 0.1377], ["As", 0.125, 0.625, 0.1377], ["Sb", 0.375, 0.875, 0.1377], ["As", 0.625, 0.125, 0.1377], ["Sb", 0.875, 0.375, 0.1377], ["As", 0.625, 0.625, 0.1377], ["Sb", 0.875, 0.875, 0.1377], ["Ga", 0.0028, 0.0031, 0.0897], ["Ga", 0.2364, 0.2537, 0.0918], ["Ga", 0.0066, 0.5026, 0.091], ["Ga", 0.2481, 0.7461, 0.091], ["Ga", 0.508, 0.0038, 0.0933], ["Ga", 0.744, 0.2423, 0.0921], ["Ga", 0.5061, 0.507, 0.0916], ["Ga", 0.7409, 0.7488, 0.0917], ["As", 0.1217, 0.3781, 0.0434], ["Sb", 0.379, 0.1347, 0.0481], ["As", 0.1334, 0.8787, 0.0484], ["Sb", 0.3802, 0.6289, 0.0393], ["As", 0.6259, 0.3739, 0.0517], ["Sb", 0.8632, 0.1216, 0.0386], ["As", 0.6205, 0.879, 0.0483], ["Sb", 0.8733, 0.6258, 0.0443], ["Ga", 0.0168, 0.2403, 0.9985], ["Ga", 0.2312, 0.025, 0.0059], ["Ga", 0.0268, 0.7443, 0.0064], ["Ga", 0.2521, 0.4881, 0.9967], ["Ga", 0.4804, 0.2945, 0.0066], ["Ga", 0.7011, 0.0082, 0.9964], ["Ga", 0.4955, 0.7867, 0.9976], ["Ga", 0.7563, 0.4713, 0.0056], ["O", 0.008, 0.0476, 0.596], ["Ta", 0.6827, 0.1034, 0.5245], ["Ta", 0.9581, 0.2367, 0.7091], ["O", 0.4434, 0.9922, 0.9064], ["Ta", 0.1299, 0.6055, 0.5291], ["O", 0.036, 0.4864, 0.7947], ["O", 0.9426, 0.3353, 0.8578], ["O", 0.4216, 0.0652, 0.7209], ["O", 0.0498, 0.9269, 0.6799], ["O", 0.2409, 0.5821, 0.6072], ["O", 0.3826, 0.8334, 0.8678], ["O", 0.1594, 0.2839, 0.8272], ["O", 0.8435, 0.8777, 0.8862], ["O", 0.2592, 0.7278, 0.9114], ["Ta", 0.7945, 0.5779, 0.7036], ["O", 0.8025, 0.076, 0.8371], ["O", 0.1632, 0.7338, 0.6643], ["O", 0.2421, 0.7166, 0.5091], ["Ta", 0.3933, 0.1925, 0.6814], ["O", 0.246, 0.4598, 0.7667], ["O", 0.866, 0.831, 0.576], ["O", 0.3678, 0.6162, 0.8199], ["Ta", 0.6287, 0.0746, 0.6166], ["O", 0.9772, 0.0456, 0.9065], ["O", 0.1616, 0.6607, 0.747], ["O", 0.1755, 0.4902, 0.6841], ["O", 0.5029, 0.4809, 0.9094], ["O", 0.4891, 0.4853, 0.7608], ["Ta", 0.5197, 0.1274, 0.9245], ["O", 0.5714, 0.0825, 0.9775], ["Ta", 0.101, 0.5104, 0.7364], ["O", 0.3046, 0.2834, 0.5127], ["O", 0.9258, 0.2204, 0.7796], ["O", 0.644, 0.1187, 0.8928], ["O", 0.7087, 0.4754, 0.7343], ["O", 0.9246, 0.0685, 0.7273], ["O", 0.5895, 0.8041, 0.9523], ["Ta", 0.8959, 0.0586, 0.7907], ["Ta", 0.2671, 0.7084, 0.8511], ["Ta", 0.1203, 0.0332, 0.643], ["O", 0.0512, 0.1536, 0.6726], ["Ta", 0.3704, 0.4589, 0.799], ["O", 0.09, 0.7181, 0.5713], ["O", 0.1686, 0.5878, 0.8617], ["O", 0.3333, 0.4032, 0.8593], ["O", 0.7506, 0.9703, 0.9431], ["Ta", 0.7381, 0.7461, 0.5583], ["O", 0.8754, 0.4042, 0.4891], ["O", 0.3476, 0.9116, 0.795], ["O", 0.3546, 0.7787, 0.5833], ["O", 0.4723, 0.3104, 0.7075], ["O", 0.6076, 0.6787, 0.8807], ["Ta", 0.8958, 0.9032, 0.713], ["Ta", 0.8683, 0.4573, 0.5468], ["Ta", 0.4369, 0.9183, 0.7402], ["O", 0.4247, 0.2338, 0.8884], ["O", 0.5126, 0.2811, 0.9501], ["O", 0.5505, 0.9225, 0.7845], ["O", 0.6469, 0.5363, 0.9719], ["O", 0.9892, 0.7844, 0.7308], ["O", 0.2279, 0.4866, 0.5189], ["Ta", 0.5558, 0.4671, 0.7051], ["Ta", 0.386, 0.3805, 0.9181], ["O", 0.7379, 0.0077, 0.5752], ["O", 0.7846, 0.5921, 0.5505], ["O", 0.7929, 0.7462, 0.7037], ["O", 0.5006, 0.1527, 0.6432], ["Ta", 0.8055, 0.0628, 0.8968], ["O", 0.2136, 0.0628, 0.8682], ["O", 0.8523, 0.3835, 0.9737], ["O", 0.113, 0.1146, 0.9844], ["O", 0.6057, 0.0127, 0.4886], ["Ta", 0.2974, 0.4625, 0.6438], ["O", 0.3729, 0.4037, 0.5916], ["O", 0.2621, 0.085, 0.6596], ["O", 0.0062, 0.9326, 0.5137], ["O", 0.568, 0.1299, 0.5659], ["O", 0.8335, 0.9221, 0.7676], ["O", 0.9513, 0.846, 0.9708], ["O", 0.606, 0.6353, 0.4771], ["Ta", 0.1429, 0.1241, 0.9216], ["Ta", 0.1203, 0.5928, 0.9195], ["O", 0.2926, 0.3054, 0.6583], ["O", 0.1162, 0.6409, 0.9776], ["O", 0.1834, 0.9075, 0.611], ["Ta", 0.4282, 0.7405, 0.5339], ["O", 0.9504, 0.5544, 0.7212], ["O", 0.6246, 0.6209, 0.6877], ["O", 0.8155, 0.36, 0.5863], ["O", 0.7748, 0.6737, 0.9252], ["O", 0.5912, 0.9312, 0.6374], ["O", 0.5756, 0.7777, 0.5491], ["O", 0.6207, 0.9016, 0.8653], ["O", 0.7632, 0.4424, 0.8978], ["O", 0.3622, 0.3792, 0.982], ["Ta", 0.6616, 0.8029, 0.6689], ["O", 0.7795, 0.9255, 0.6728], ["O", 0.2281, 0.2502, 0.9096], ["O", 0.0576, 0.3387, 0.7388], ["O", 0.1716, 0.8231, 0.8325], ["O", 0.0128, 0.4978, 0.5583], ["Ta", 0.6881, 0.8028, 0.9071], ["O", 0.9466, 0.3306, 0.6601], ["Ta", 0.3124, 0.2171, 0.8404], ["O", 0.1451, 0.9177, 0.9235], ["O", 0.8251, 0.2083, 0.9156], ["O", 0.8135, 0.5055, 0.6543], ["Ta", 0.1497, 0.7986, 0.7182], ["O", 0.6349, 0.3848, 0.6624], ["O", 0.4068, 0.8435, 0.4837], ["O", 0.5426, 0.835, 0.7078], ["Ta", 0.482, 0.944, 0.8374], ["O", 0.0266, 0.7225, 0.9029], ["Ta", 0.3115, 0.8945, 0.922], ["O", 0.0063, 0.4858, 0.9188], ["O", 0.6903, 0.7346, 0.6173], ["Ta", 0.9138, 0.9783, 0.5566], ["O", 0.4193, 0.5886, 0.5347], ["O", 0.1251, 0.1275, 0.4837], ["Ta", 0.3694, 0.4156, 0.5337], ["Ta", 0.6614, 0.5533, 0.915], ["O", 0.252, 0.1191, 0.7936], ["O", 0.0398, 0.6003, 0.4834], ["Ta", 0.0231, 0.3358, 0.8084], ["O", 0.3661, 0.8539, 0.973], ["Ta", 0.1913, 0.9794, 0.8068], ["O", 0.3915, 0.2937, 0.7987], ["O", 0.2816, 0.0511, 0.9495], ["O", 0.4211, 0.517, 0.6724], ["O", 0.8468, 0.086, 0.519], ["O", 0.3118, 0.8365, 0.7185], ["O", 0.0251, 0.2576, 0.94], ["Ta", 0.9867, 0.8688, 0.9166], ["O", 0.2503, 0.4926, 0.9361], ["O", 0.7986, 0.2628, 0.7052], ["Ta", 0.8996, 0.3573, 0.9178], ["O", 0.1467, 0.9349, 0.7544], ["O", 0.7395, 0.1796, 0.6323], ["O", 0.438, 0.0914, 0.8343], ["O", 0.7645, 0.7991, 0.5041], ["O", 0.0266, 0.0178, 0.8162], ["Ta", 0.2071, 0.7499, 0.6082], ["O", 0.4996, 0.41, 0.5008], ["O", 0.6927, 0.2482, 0.5024], ["Ta", 0.7853, 0.3321, 0.6498]]}, "definitions": "The barrier for holes is the channel's valence edge less the insulator's, and that for electrons is the insulator's conduction edge less the channel's. By our own rule, the glass's valence edge passes over one filled level for every 20 anions, which in oxides usually puts it 0.2 to 0.7 eV under the highest, and with nitrogen can put it further. Its conduction edge passes over up to as many empty levels that are spread over fewer than ten atoms.", "run_times": ["r²SCAN and HSE06 on the channel's crystal in our DFT code (8 atoms): 91 s on 16 vCPUs (AMD EPYC).", "melt, quench and vibrations of the glass with PET-MAD, 6 runs (98 atoms): 900 to 1,981 s each on 4 vCPUs (AMD EPYC, Intel Xeon).", "r²SCAN relaxation of the glass in our DFT code, 6 runs (98 atoms): 135 to 507 s each on 16 vCPUs (AMD EPYC, Intel Xeon).", "levels of the glass in our DFT code, once with HSE06 and twice with dielectric-dependent PBE0, 6 runs (98 atoms): 205 to 414 s each on 16 vCPUs (AMD EPYC).", "melt and quench of the insulator on the channel with PET-MAD, 10 runs (233 atoms): 555 to 1,375 s each on 16 vCPUs (AMD EPYC, Intel Xeon).", "r²SCAN relaxation of the stack in our DFT code, 10 runs (233 atoms): 242 to 580 s each on 16 vCPUs (AMD EPYC, Intel Xeon)."]}